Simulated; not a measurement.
{"property": "XPS core-level shifts at a defect", "host": "zinc-blende GaP", "formula": "GaP", "space_group": "F-43m", "defect": "O on a site of P next to an interstitial H", "symbol": "O_P–H_i(+2)", "charge": 2, "series": ["Core-level shifts of O in zinc-blende GaP", "Core-level shifts of the host's atoms around a guest on a site of P next to an interstitial H in zinc-blende GaP"], "method": "Every value is calculated by DFT, and not measured, in the plane-wave PAW program VASP 6.6.1. The cell has 216 sites, on a lattice from r²SCAN in our DFT code, with one mean-value k-point, a cutoff of 410 eV, a finer grid for the density than usual and the PAW files Ga_GW, H, O and P_GW. The Ga that gets a hole has Ga_d_GW instead, whose d shell is in the valence, both with the hole and without, but not in the relaxation or the table of atoms. The start is the lowest state of this charge in an earlier search of many sites, shapes and spins, in r²SCAN and HSE06. Its relaxation is in the meta-GGA r²SCAN, as a closed shell. That state's bonds, charges and core levels are used to choose at most three atoms, within 5.5 Å of the defect. On that structure, r²SCAN, the screened hybrid HSE06 and the GGA PBEsol give each one's binding energy as the difference of two total energies (ΔSCF), without and with a whole core hole. Its electron leaves the cell, the valence electrons relax, and the atoms and the other core electrons are held. The hole has no spin, and there is no spin–orbit coupling. Such an energy holds a constant of the PAW file, so only its shift is given, from a reference in the same supercell. Our own code aligns each cell with the perfect one by its far atoms' core levels, and takes out the potential of a charged defect's images, as Kumagai and Oba's point charges (Phys. Rev. B 89, 195205) in the crystal's calculated static permittivity. Bader charges are from critic2, with the smooth valence density summed in the whole density's basins, so they can differ from all-electron ones. The warm-ups start from neutral atoms' density, which in a charged cell draws a harmless warning from VASP's mixer (BRMIX).", "definitions": "A positive shift is to a higher binding energy. It's that between two peaks of one sample, with one Fermi level, in the limit of few defects. A defect that moves the Fermi level also moves all the peaks together, which isn't counted. A charged defect's own potential is counted, with no screening by free carriers or by a nearby defect of the other sign. The initial-state part is from the Kohn–Sham core level in the ground state, and the screening part is the rest, which is negative where the electrons screen the hole better than at the reference. The final state is the one that an SCF with a closed shell reached, and there are no satellites, widths or intensities. Few atoms lie beside a dilute defect, so a shift doesn't show that its peak could be seen. A small v is a vacancy.", "lab_check": "This method missed its lab check, whose mark was a mean miss of 25%. On 36 shifts of a host's atom with one or two known bonds changed, r²SCAN's mean miss was 0.63 eV, or 56% of the measured shifts' mean size (59% in HSE06 and 52% in PBEsol). Of the 34 that were measured at 0.3 eV or more, it gave 33 the right sign and 1 almost no shift, but it gave the smaller shift of Si–H in silicon the wrong sign. All are lines of O, C, Si, Ge or As, so no metal's line was checked, and none was measured at a lone defect in a bulk crystal. They are of the same bond at a surface, at an interface or in a film, where its strain, screening and charge differ. Our shift was too large in 13 of the 14 where our defect was charged (mostly O–H), and too small in 15 of the 22 where it was neutral. On 6 shifts between two forms of a guest, mostly in heavily doped or implanted samples, r²SCAN's mean miss was 2.55 eV (89%), with every sign right. Most of that miss is from two shifts in SiO₂ between forms of opposite charge, which it made about 2.5 times too large.", "known_error": "In our tests in r²SCAN, a cell about twice as large moved 35 shifts at 16 charged defects by a mean 0.02 eV (1.5% of their mean size) and at most 0.08, and 12 shifts at 6 neutral ones by a mean 0.04 eV (6%) and at most 0.15, at a deep defect in silicon. A cutoff of 600 eV with harder PAW files for the light elements moved 20 shifts by a mean 0.01 eV (0.7%). Like atoms' core levels in the perfect cells differ by up to 0.04 eV, and mostly by under 0.01, so a shift of under 0.1 eV means little. Searching 61 defects again, with three times the random moves, found a lower state at 7 of their 183 stable charges (4%).", "notes": ["H has no core level.", "With one k-point, atoms that should be alike beside a deep defect in silicon can differ in their places and shifts, and the most shifted of them is the one given. This host has shown the same error.", "In our tests on a few gas molecules, the frozen core of this PAW file for P made P 2p shifts about 8% larger than all-electron ΔSCF's in PySCF."], "lines": [{"line": "O 1s", "atom": "O1", "which": "the defect's own O", "neighbours_in_r²SCAN": "1 H at 0.98 Å and 2 Ga at 2.06 Å", "Bader_charge_in_r²SCAN_e": -1.21, "against": "the line of O_P(+1) in the same crystal", "shift_eV": {"r²SCAN": 1.68, "HSE06": 1.72, "PBEsol": 1.52}, "agreement_between_methods": "The three methods agree on the sign. They span 0.20 eV, or 12% of their mean size.", "parts_in_r²SCAN_eV": {"initial_state": 0.8, "screening": 0.88}, "alignment_and_images_included_in_r²SCAN_eV": 0.22, "reference_sites_in_r²SCAN": [{"neighbours": "3 Ga at 2.02 to 2.03 Å", "Bader_charge_e": -1.18}]}, {"line": "Ga 2p", "atom": "Ga3", "which": "the Ga whose bonds the defect changes most, or one of several such, which is on or near a site of its own, 2.1 Å from the nearest part of the defect", "neighbours_in_r²SCAN": "1 O at 2.06 Å and 3 P at 2.32 to 2.38 Å", "Bader_charge_in_r²SCAN_e": 0.97, "against": "the line of Ga in the perfect crystal", "shift_eV": {"r²SCAN": 1.0, "HSE06": 1.03, "PBEsol": 0.91}, "agreement_between_methods": "The three methods agree on the sign. They span 0.12 eV, or 12% of their mean size.", "parts_in_r²SCAN_eV": {"initial_state": 0.8, "screening": 0.2}, "alignment_and_images_included_in_r²SCAN_eV": 0.38, "reference_sites_in_r²SCAN": [{"neighbours": "4 P at 2.36 Å", "Bader_charge_e": 0.8}]}, {"line": "P 2p", "atom": "P6", "which": "of the P at and around the defect, the one with the largest initial-state shift, which is on or near a site of its own, 2.8 Å from the nearest part of the defect", "neighbours_in_r²SCAN": "4 Ga at 2.31 to 2.42 Å", "Bader_charge_in_r²SCAN_e": -0.81, "against": "the line of P in the perfect crystal", "shift_eV": {"r²SCAN": 0.77, "HSE06": 0.79, "PBEsol": 0.73}, "agreement_between_methods": "The three methods agree on the sign. They span 0.06 eV, or 8% of their mean size.", "parts_in_r²SCAN_eV": {"initial_state": 0.8, "screening": -0.03}, "alignment_and_images_included_in_r²SCAN_eV": 0.38, "reference_sites_in_r²SCAN": [{"neighbours": "4 Ga at 2.36 Å", "Bader_charge_e": -0.8}]}], "structure_in_r²SCAN": {"shape": "One O lies 0.68 Å from a 4-fold site of P, with 1 H at 0.98 Å and 2 Ga at 2.06 Å. One H lies between the sites, with 1 O at 0.98 Å, 3 Ga at 2.40 to 2.56 Å and 1 P at 2.77 Å. Those two atoms are 0.98 Å apart.", "largest_force_eV_per_Å": 0.02, "triplet_above_the_closed_shell_at_this_structure_and_k_point_eV": 1.43, "references": {"O_P(+1)": "One O lies 0.39 Å from a 4-fold site of P, with 3 Ga at 2.02 to 2.03 Å."}, "primitive_cell_Å": ["2.7260 -2.7260 0.0000", "-2.7260 0.0000 -2.7260", "2.7260 2.7260 0.0000"], "supercell_matrix": [[-3, -6, -3], [-3, 0, 3], [-3, 0, -3]], "nearest_image_Å": 16.4}, "run_times": ["r²SCAN relaxation in VASP, with core levels and a triplet's single point, 2 runs (216 to 217 atoms): 1,774 to 1,834 s each on 16 vCPUs (AMD EPYC).", "r²SCAN relaxation of the perfect cell in VASP, with core levels (216 atoms): 505 s on 16 vCPUs (AMD EPYC).", "r²SCAN single point in VASP, and its Bader charges in critic2, 3 runs (216 to 217 atoms): 823 to 1,054 s each on 16 vCPUs (AMD EPYC, Intel Xeon).", "r²SCAN single points without a core hole and with each, in VASP, from a semilocal warm-up, 5 runs (216 to 217 atoms): 912 to 4,112 s each on 16 vCPUs (AMD EPYC, Intel Xeon).", "HSE06 single point without a core hole, in VASP, from a semilocal warm-up, 5 runs (216 to 217 atoms): 2,041 to 2,764 s each on 16 vCPUs (AMD EPYC, Intel Xeon).", "HSE06 single point with a core hole, in VASP, from a semilocal warm-up, 6 runs (216 to 217 atoms): 1,848 to 2,817 s each on 16 vCPUs (AMD EPYC, Intel Xeon).", "PBEsol single points without a core hole and with each, in VASP, from a semilocal warm-up, 5 runs (216 to 217 atoms): 366 to 852 s each on 16 vCPUs (AMD EPYC, Intel Xeon).", "PBEsol single point without a core hole, in VASP, from a semilocal warm-up (216 atoms): 176 s on 16 vCPUs (Intel Xeon)."]}